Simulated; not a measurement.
{"title": "SiH₃CH₃(g) + H* → SiH₂CH₃* + H₂(g), at a surface Ge atom on H-covered Ge(110)", "sort": "exchange with a surface group", "process": "epitaxy on Ge from the vapour, or its doping, pretreatment or contamination", "equation": "SiH₃CH₃(g) + H* → SiH₂CH₃* + H₂(g)", "surface": "H-covered Ge(110): unreconstructed. Each dangling bond bears H. The site is a surface Ge atom. In the equation, * marks a group on the surface.", "molecules": ["methylsilane"], "series": [{"series": "exchange with a surface group, as the reaction changes (crystal: Ge; face: (110); cover of the other sites: H; at a surface Ge atom)", "what_changes": "the reaction", "here": "SiH₃CH₃(g) + H* → SiH₂CH₃* + H₂(g)"}, {"series": "exchange with a surface group, as the crystal changes (reaction: SiH₃CH₃(g) + H* → SiH₂CH₃* + H₂(g); face: (110); cover of the other sites: H)", "what_changes": "the crystal", "here": "Ge, at a surface Ge atom"}, {"series": "exchange with a surface group, as the face changes (reaction: SiH₃CH₃(g) + H* → SiH₂CH₃* + H₂(g); crystal: Ge; cover of the other sites: H; at a surface Ge atom)", "what_changes": "the face", "here": "(110)"}], "method": {"slab": "The slab has 5 atomic layers, and was built at the bulk's r²SCAN+rVV10 lattice constants. Its lowest layer is held, as is the underside's ending of H. The top's reconstruction and cover were chosen, and weren't tested against others. For this record DFT relaxed all but the 24 held atoms of the slab's 84 (Ge₆₀H₂₄), in a periodic cell of 12.00 by 11.31 Å at 90° (1.36 nm²) that is 27.5 Å high.", "dft": "Plane-wave PAW DFT in our DFT code, with a cutoff of 510 eV (around which the plane waves fade out), a 2×2 mesh of k-points shifted from Γ by 0.5 and 0.5 of a step, Gaussian smearing of 0.02 eV and a dipole correction. Each gas is one molecule in a box, at the same cutoff. Structures were converged on r²SCAN+rVV10's own forces, to 0.03 eV/Å unless a doubt says otherwise, by our optimiser, in which a learned potential only chooses the next point. Each energy is then a single point with a search for lower electronic states, magnetic ones included. The values in HSE06-D3(BJ), rev-vdW-DF2, RPBE and ωB97M-V are such single points on r²SCAN+rVV10's structures, and not those methods' own minima or saddles. RPBE has no dispersion term, so can put a state that dispersion binds, as it does a large adsorbed molecule, far too high. The values on a finer k-mesh are single points on the same structures. VASP 6.6.1 repeated r²SCAN+rVV10's single points, with its own PAW datasets and a cutoff of 600 eV.", "search": "Paths were searched with the potential PET-MAD (PET-MAD-S 1.6, learned from r²SCAN without spin), with D3(BJ) added. From 2 choices of reacting atoms it relaxed 112 poses with the bonds half made, tried to climb from 22 of them to saddles, and drove the bonds from 10 other starts, and found 11 paths, repeats included. The choices were of these sorts: the two bonds swap partners; the molecule's Si atom gives one of its own H atoms to the leaving group, and takes the surface's. 3 of the lowest paths were then tried in DFT. The record gives one that runs downhill from the gas if there is one, and otherwise the lowest, preferring those without side reactions. Each saddle has a negative curvature in DFT, and was followed down on both sides. A lower path, or another reaction altogether, may exist. Any barrier between the gas and the path's start wasn't searched for in DFT.", "clusters": "A value “on a cluster” is the slab's in ωB97M-V, plus the named method's less ωB97M-V's on CH16Ge4Si, which is cut from each structure around the reacting atoms, with H on its 7 cut bonds. A gas is its own cluster. Those runs are our DFT code's, all-electron and scalar-relativistic, with the functionals in x2c-TZVPPall with added diffuse functions, and with no counterpoise correction. CCSD(T) is on restricted Hartree–Fock orbitals, with a frozen core and frozen natural orbitals, in x2c-TZVPPall, and MP2 adds the step to x2c-QZVPPall with diffuse functions, without extrapolating. Whatever the cluster leaves out, such as most of a molecule's binding by dispersion, stays the hybrid's. As a test of the cut, the change from r²SCAN+rVV10 to ωB97M-V in the barrier differs by 0.02 eV between cluster and slab, or 1% of that value.", "zero_point_terms": "They are harmonic, from the vibrations of 15 atoms at and around the reacting bonds, with all the others held. Each is for r²SCAN+rVV10's own states, and needn't suit a method whose value is between others.", "warnings": "The optimiser's points go through the program's interface for dynamics, which can warn of a trajectory's energy whenever the search jumps to an unrelated structure. A real change of electronic state at a given structure shows against its single point, and is then listed as a doubt."}, "known_errors": ["This sort of step hasn't been checked against measurements. Where 17 of our saddles' energies from the gas were set against experiments, mostly for small molecules on silicon and metals, r²SCAN+rVV10 was off by 0.38 eV on average (70% of their mean size), and too low in 16. On the same structures the error was 0.30 eV (55%) in rev-vdW-DF2, 0.28 eV (51%) in RPBE.", "In 94 random steps of this kind, a second search with two to four times the tries found a path more than 0.1 eV lower, or one with no barrier, in 6, where barriers averaged 1.0 eV. Six slower ones hadn't ended, and neither search can find a mechanism that wasn't among its routes.", "On our structures, mostly of non-metals, VASP's single points repeated 133 of r²SCAN+rVV10's barriers to 0.008 eV on average (1% of their mean size), and 159 reaction energies to 0.012 eV (1%). A finer k-mesh moved such values by under 0.01 eV on average (under 1%), and by 0.17 eV at most.", "Energies are electronic ones, extrapolated to no smearing, with no zero-point, thermal or entropy terms and no spin–orbit coupling. They hold for this slab and coverage, and the slab's size wasn't varied for this case."], "reacting_bonds": {"site_and_mechanism": "the two bonds swap partners", "bonds_to_form": ["Si85–Ge8", "H90–H83"], "bonds_to_break": ["Si85–H90", "Ge8–H83"]}, "outcome": "One saddle was found on the path.", "values": [{"quantity": "barrier", "definition": "The energy of the saddle less that of the path's start.", "eV": {"r²SCAN+rVV10": 2.22, "CCSD(T) on a cluster": 2.57, "HSE06-D3(BJ)": 2.22, "rev-vdW-DF2": 2.13, "RPBE": 2.37, "ωB97M-V": 2.56, "r²SCAN+rVV10 on a finer k-mesh": 2.22, "r²SCAN+rVV10 in VASP": 2.22}, "agreement": "The slab's 4 methods with dispersion span 0.43 eV, or 19% of r²SCAN+rVV10's value.", "zero_point_term_to_add_eV": {"r²SCAN+rVV10": -0.04}}, {"quantity": "saddle's energy from the gas", "definition": "The energy of the saddle less that of the reactants apart. It's negative where the saddle lies below the gas's level.", "eV": {"r²SCAN+rVV10": 2.03, "CCSD(T) on a cluster": 2.33, "HSE06-D3(BJ)": 1.94, "rev-vdW-DF2": 1.94, "RPBE": 2.48, "ωB97M-V": 2.32, "r²SCAN+rVV10 on a finer k-mesh": 2.03, "r²SCAN+rVV10 in VASP": 2.02}, "agreement": "The slab's 4 methods with dispersion agree on the sign, and span 0.38 eV, or 19% of r²SCAN+rVV10's value. RPBE, without dispersion, has the same sign as r²SCAN+rVV10.", "zero_point_term_to_add_eV": {"r²SCAN+rVV10": -0.01}}, {"quantity": "reverse barrier", "definition": "The energy of the saddle less that of the path's end.", "eV": {"r²SCAN+rVV10": 2.34, "CCSD(T) on a cluster": 2.67, "HSE06-D3(BJ)": 2.39, "rev-vdW-DF2": 2.28, "RPBE": 2.37, "ωB97M-V": 2.61, "r²SCAN+rVV10 on a finer k-mesh": 2.34, "r²SCAN+rVV10 in VASP": 2.34}, "agreement": "The slab's 4 methods with dispersion span 0.33 eV, or 14% of r²SCAN+rVV10's value.", "zero_point_term_to_add_eV": {"r²SCAN+rVV10": 0.05}}, {"quantity": "largest rise", "definition": "Each method's own largest rise from one state to a later one, between the reactants and the products, among the states that it calculated. In r²SCAN+rVV10 it's from the path's start to the saddle.", "eV": {"r²SCAN+rVV10": 2.22, "CCSD(T) on a cluster": 2.57, "HSE06-D3(BJ)": 2.22, "rev-vdW-DF2": 2.13, "RPBE": 2.48, "ωB97M-V": 2.56, "r²SCAN+rVV10 on a finer k-mesh": 2.22, "r²SCAN+rVV10 in VASP": 2.22}, "agreement": "The slab's 4 methods with dispersion span 0.43 eV, or 19% of r²SCAN+rVV10's value.", "zero_point_term_to_add_eV": {"r²SCAN+rVV10": -0.04}}, {"quantity": "adsorption energy", "definition": "The energy of the path's start less that of the reactants apart. It's negative where the gas binds, before it reacts. Only places near the reacting sites were searched.", "eV": {"r²SCAN+rVV10": -0.19, "CCSD(T) on a cluster": -0.24, "HSE06-D3(BJ)": -0.28, "rev-vdW-DF2": -0.19, "RPBE": 0.11, "ωB97M-V": -0.24, "r²SCAN+rVV10 on a finer k-mesh": -0.19, "r²SCAN+rVV10 in VASP": -0.2}, "agreement": "The slab's 4 methods with dispersion agree on the sign, and span 0.09 eV, or 47% of r²SCAN+rVV10's value. RPBE, without dispersion, has the opposite sign to r²SCAN+rVV10.", "zero_point_term_to_add_eV": {"r²SCAN+rVV10": 0.03}}, {"quantity": "reaction energy", "definition": "The energy of the products apart less that of the reactants apart. It's negative where the step releases energy. The surface after was relaxed from this path's end, and may not be in its lowest form.", "eV": {"r²SCAN+rVV10": -0.28, "CCSD(T) on a cluster": -0.3, "HSE06-D3(BJ)": -0.4, "rev-vdW-DF2": -0.31, "RPBE": 0.1, "ωB97M-V": -0.25, "r²SCAN+rVV10 on a finer k-mesh": -0.29, "r²SCAN+rVV10 in VASP": -0.29}, "agreement": "The slab's 4 methods with dispersion agree on the sign, and span 0.15 eV, or 54% of r²SCAN+rVV10's value. RPBE, without dispersion, has the opposite sign to r²SCAN+rVV10.", "zero_point_term_to_add_eV": {"r²SCAN+rVV10": -0.1}}, {"quantity": "reaction energy before anything leaves", "definition": "The energy of the path's end less that of the reactants apart.", "eV": {"r²SCAN+rVV10": -0.31, "CCSD(T) on a cluster": -0.34, "HSE06-D3(BJ)": -0.45, "rev-vdW-DF2": -0.35, "RPBE": 0.11, "ωB97M-V": -0.29, "r²SCAN+rVV10 on a finer k-mesh": -0.31, "r²SCAN+rVV10 in VASP": -0.32}, "agreement": "The slab's 4 methods with dispersion agree on the sign, and span 0.16 eV, or 52% of r²SCAN+rVV10's value. RPBE, without dispersion, has the opposite sign to r²SCAN+rVV10.", "zero_point_term_to_add_eV": {"r²SCAN+rVV10": -0.06}}, {"quantity": "desorption energy of what leaves", "definition": "The energy of the products apart less that of the path's end. It includes the surface's relaxation afterwards, and no barrier to it was searched for.", "eV": {"r²SCAN+rVV10": 0.02, "CCSD(T) on a cluster": 0.04, "HSE06-D3(BJ)": 0.05, "rev-vdW-DF2": 0.04, "RPBE": -0.01, "ωB97M-V": 0.04, "r²SCAN+rVV10 on a finer k-mesh": 0.02, "r²SCAN+rVV10 in VASP": 0.02}, "agreement": "The slab's 4 methods with dispersion agree on the sign, and span 0.03 eV.", "zero_point_term_to_add_eV": {"r²SCAN+rVV10": -0.04}}], "rate_constants": {"about": "log₁₀ of rates in s⁻¹ over one saddle at one site, by harmonic transition-state theory. Each takes its method's energies, and r²SCAN+rVV10's quantum vibrations of the atoms that the zero-point terms cover, with those under 50 cm⁻¹ raised to that. The spread is that of the methods with dispersion. It isn't the whole error, since tunnelling, other paths, anharmonic motion and the other atoms' entropy are left out. None is given where a barrier is too low for the theory, or from a molecule that the method binds by under 3kT. They haven't been checked against measurements, and aren't rates of growth or etching.", "tables": [{"of": "From the gas over the saddle. It's for a free site and an ideal gas at 1 Torr, and holds while adsorbed molecules mostly desorb again. None is given where they would mostly fill the site.", "rates": [{"celsius": 300, "log10_per_second": {"r²SCAN+rVV10": -15.7, "CCSD(T) on a cluster": -18.3, "HSE06-D3(BJ)": -14.9, "rev-vdW-DF2": -14.9, "RPBE": -19.7, "ωB97M-V": -18.2}, "spread_in_decades": 3.4}, {"celsius": 400, "log10_per_second": {"r²SCAN+rVV10": -13.0, "CCSD(T) on a cluster": -15.2, "HSE06-D3(BJ)": -12.3, "rev-vdW-DF2": -12.2, "RPBE": -16.3, "ωB97M-V": -15.1}, "spread_in_decades": 3.0}, {"celsius": 500, "log10_per_second": {"r²SCAN+rVV10": -10.9, "CCSD(T) on a cluster": -12.8, "HSE06-D3(BJ)": -10.3, "rev-vdW-DF2": -10.3, "RPBE": -13.9, "ωB97M-V": -12.8}, "spread_in_decades": 2.5}]}, {"of": "From the path's start over the saddle. The molecule can desorb instead, so this doesn't rank gases by how readily they react.", "rates": [{"celsius": 300, "log10_per_second": {"r²SCAN+rVV10": -7.2, "CCSD(T) on a cluster": -10.2, "HSE06-D3(BJ)": -7.1, "rev-vdW-DF2": -6.3, "RPBE": null, "ωB97M-V": -10.1}, "spread_in_decades": 3.9}, {"celsius": 400, "log10_per_second": {"r²SCAN+rVV10": null, "CCSD(T) on a cluster": -6.9, "HSE06-D3(BJ)": -4.2, "rev-vdW-DF2": null, "RPBE": null, "ωB97M-V": -6.8}}, {"celsius": 500, "log10_per_second": {"r²SCAN+rVV10": null, "CCSD(T) on a cluster": -4.4, "HSE06-D3(BJ)": -2.1, "rev-vdW-DF2": null, "RPBE": null, "ωB97M-V": -4.4}}]}]}, "states": {"about": "All of these are r²SCAN+rVV10's, unless a key names another method. An atom's number is its place in the cell, and a bonded neighbour is any atom within about 1.3 times the sum of the covalent radii, which at a saddle can be a mere contact. Energies count from the surface before the step, with any arriving gas far away. An imaginary wavenumber is from DFT's curvature along a direction that the optimiser's model gave, so its size is a lower limit. Stiff vibrations are the harmonic ones above 1300 cm⁻¹, of the atoms around the reacting bonds alone. Bader's charges are left out where their basins were doubtful, and on a slab with covalent bonds between like atoms, where their signs can mislead. Löwdin's are on another scale, and are too positive by the electrons that their orbitals miss, as their mean shows. A slab's gap and edges are those of the whole thin slab at its k-points, surface states and underside included, so they aren't the material's own. Those points omit Γ, so they can overstate even the slab's gap, and serve only to compare states. Where a molecule has no bound empty level, its LUMO is a state of its box. The dipole is the whole cell's, and is positive where its positive end is on top.", "in_order": [{"state": "the surface before the step", "is": "a minimum", "lengths_Å": {"Ge8–H83": 1.54}, "stiff_vibrations_per_cm": [2039, 2039, 2045], "bonded_neighbours_Å": {"Ge8": "H83 1.54, Ge5 2.43, Ge4 2.43, Ge20 2.44", "H83": "Ge8 1.54"}, "loewdin_charges_e": {"Ge8": 0.09, "H83": -0.02, "mean of all atoms": 0.03}, "gap_eV": {"r²SCAN+rVV10": 2.12, "HSE06-D3(BJ)": 2.48}, "band_edges_from_the_vacuum_eV": {"r²SCAN+rVV10": {"highest_filled": -4.96, "lowest_empty": -2.84}, "HSE06-D3(BJ)": {"highest_filled": -5.13, "lowest_empty": -2.65}}, "dipole_e_Å": 0.01}, {"state": "the arriving gas", "is": "a molecule of SiCH₆", "lengths_Å": {"Si85–H90": 1.48}, "stiff_vibrations_per_cm": [1457, 1458, 2216, 2217, 2221, 3039, 3117, 3118], "bonded_neighbours_Å": {"Si85": "H92 1.48, H91 1.48, H90 1.48, C86 1.87", "H90": "Si85 1.48"}, "loewdin_charges_e": {"Si85": 0.74, "H90": -0.1, "mean of all atoms": 0.04}, "homo_lumo_gap_eV": {"r²SCAN+rVV10": 8.06, "HSE06-D3(BJ)": 8.33}}, {"state": "the path's start", "is": "a minimum", "energy_eV": -0.19, "lengths_Å": {"Si85–Ge8": 4.19, "H90–H83": 2.74, "Si85–H90": 1.49, "Ge8–H83": 1.54}, "bonded_neighbours_Å": {"Ge8": "H83 1.54, Ge4 2.43, Ge5 2.43, Ge20 2.44", "H83": "Ge8 1.54", "Si85": "H91 1.49, H90 1.49, H92 1.49, C86 1.87", "H90": "Si85 1.49"}, "loewdin_charges_e": {"Ge8": 0.08, "H83": -0.03, "Si85": 0.72, "H90": -0.1, "mean of all atoms": 0.03}, "gap_eV": {"r²SCAN+rVV10": 2.12, "HSE06-D3(BJ)": 2.48}, "dipole_e_Å": 0.0}, {"state": "the saddle", "is": "a saddle", "energy_eV": 2.03, "lengths_Å": {"Si85–Ge8": 2.91, "H90–H83": 0.91, "Si85–H90": 1.75, "Ge8–H83": 2.17}, "angles_deg": {"H90–Si85–Ge8": 78, "H83–Ge8–Si85": 35, "Si85–H90–H83": 71, "Ge8–H83–H90": 172}, "imaginary_wavenumber_per_cm": 934, "bonded_neighbours_Å": {"Ge8": "Ge4 2.45, Ge5 2.45, Ge20 2.46, Si85 2.91", "H83": "H90 0.91, Si85 1.69", "Si85": "H92 1.47, H91 1.50, H83 1.69, H90 1.75, C86 1.85, Ge8 2.91", "H90": "H83 0.91, Si85 1.75"}, "loewdin_charges_e": {"Ge8": -0.19, "H83": 0.12, "Si85": 0.9, "H90": 0.04, "mean of all atoms": 0.03}, "gap_eV": {"r²SCAN+rVV10": 2.05, "HSE06-D3(BJ)": 2.41}, "dipole_e_Å": 0.42}, {"state": "the path's end", "is": "a minimum", "energy_eV": -0.31, "lengths_Å": {"Si85–Ge8": 2.39, "H90–H83": 0.74, "Si85–H90": 4.2, "Ge8–H83": 5.37}, "bonded_neighbours_Å": {"Ge8": "Si85 2.39, Ge4 2.44, Ge5 2.44, Ge20 2.45", "H83": "H90 0.74", "Si85": "H91 1.49, H92 1.49, C86 1.87, Ge8 2.39", "H90": "H83 0.74"}, "loewdin_charges_e": {"Ge8": -0.04, "H83": 0.02, "Si85": 0.62, "H90": 0.04, "mean of all atoms": 0.03}, "gap_eV": {"r²SCAN+rVV10": 2.1, "HSE06-D3(BJ)": 2.46}, "dipole_e_Å": 0.14}, {"state": "the surface after the step", "is": "a minimum", "lengths_Å": {"Si85–Ge8": 2.39}, "bonded_neighbours_Å": {"Ge8": "Si85 2.39, Ge5 2.44, Ge4 2.44, Ge20 2.44", "Si85": "H91 1.48, H92 1.49, C86 1.87, Ge8 2.39"}, "loewdin_charges_e": {"Ge8": -0.05, "Si85": 0.63, "mean of all atoms": 0.03}, "gap_eV": {"r²SCAN+rVV10": 2.1, "HSE06-D3(BJ)": 2.46}, "band_edges_from_the_vacuum_eV": {"r²SCAN+rVV10": {"highest_filled": -4.78, "lowest_empty": -2.68}, "HSE06-D3(BJ)": {"highest_filled": -4.96, "lowest_empty": -2.5}}, "dipole_e_Å": 0.14}, {"state": "the leaving gas", "is": "a molecule of H₂", "lengths_Å": {"H90–H83": 0.74}, "stiff_vibrations_per_cm": [4429], "bonded_neighbours_Å": {"H83": "H90 0.74", "H90": "H83 0.74"}, "loewdin_charges_e": {"H83": 0.04, "H90": 0.04, "mean of all atoms": 0.04}, "homo_lumo_gap_eV": {"r²SCAN+rVV10": 10.91, "HSE06-D3(BJ)": 11.49}}]}, "structures": {"about": "Positions in Å of the reacting groups and the atoms that hold them, with the vacuum along +z. The slab is periodic in its plane, so two bonded atoms may be printed a cell apart. The minima and saddles are r²SCAN+rVV10's.", "the path's start": "Ge4 1.99 4.25 15.18; Ge5 6.00 4.27 15.21; Ge8 3.99 5.64 15.19; Ge20 4.00 7.07 13.22; H83 3.96 6.55 16.43; Si85 5.12 5.80 19.22; C86 4.07 4.27 19.04; H87 3.59 4.23 18.06; H88 4.67 3.37 19.16; H89 3.28 4.25 19.80; H90 4.30 7.03 19.10; H91 5.80 5.82 20.54; H92 6.17 5.84 18.16", "the saddle": "Ge4 2.05 4.28 15.18; Ge5 5.95 4.29 15.19; Ge8 3.99 5.75 15.37; Ge20 4.00 7.04 13.27; H83 3.88 7.49 16.66; Si85 4.44 6.75 18.07; C86 3.51 5.24 18.61; H87 3.82 4.35 18.06; H88 3.69 5.10 19.68; H89 2.44 5.38 18.47; H90 3.95 8.20 17.22; H91 4.27 7.70 19.22; H92 5.87 6.70 17.72", "the path's end": "Ge4 2.01 4.24 15.17; Ge5 5.99 4.24 15.17; Ge8 4.00 5.64 15.26; Ge20 4.00 7.08 13.27; H83 3.93 9.92 18.50; Si85 4.11 6.53 17.47; C86 3.79 5.11 18.65; H87 4.47 4.28 18.46; H88 3.93 5.44 19.68; H89 2.77 4.74 18.55; H90 4.26 10.49 18.85; H91 3.12 7.62 17.69; H92 5.47 7.09 17.70"}, "run_times": ["relaxations with the learned potential PET-MAD and D3(BJ) (84 atoms): 24 s on 8 vCPUs (AMD EPYC).", "search for the step's paths with the learned potential PET-MAD and D3(BJ) (92 atoms): 3,182 s on 16 vCPUs (AMD EPYC).", "r²SCAN+rVV10 relaxation in our DFT code, with the learned potential PET-MAD choosing the steps, 4 runs (84 to 92 atoms): 66 to 149 s each on 16 vCPUs (AMD EPYC, Intel Xeon).", "r²SCAN+rVV10 single point in our DFT code, with a search for lower electronic states, 7 runs (84 to 92 atoms): 174 to 407 s each on 16 vCPUs (AMD EPYC, AMD EPYC 9755, Intel Xeon).", "r²SCAN+rVV10 relaxation of a molecule in our DFT code, with the learned potential PET-MAD choosing the steps, 2 runs (2 to 8 atoms): 19 to 21 s each on 8 vCPUs (AMD EPYC, Intel Xeon).", "r²SCAN+rVV10 single point of a molecule in our DFT code, with a search for lower electronic states, 4 runs (2 to 8 atoms): 17 to 29 s each on 8 vCPUs (AMD EPYC, AMD EPYC 9755).", "r²SCAN+rVV10 search for saddles and their ends in our DFT code, with the learned potential PET-MAD choosing the steps (92 atoms): 2,620 s on 16 vCPUs (AMD EPYC).", "rev-vdW-DF2 single point of a molecule in our DFT code, with a search for lower electronic states, 2 runs (2 to 8 atoms): 14 s each on 8 vCPUs (AMD EPYC, AMD EPYC 9755).", "RPBE single point of a molecule in our DFT code, with a search for lower electronic states, 2 runs (2 to 8 atoms): 8 to 9 s each on 8 vCPUs (AMD EPYC, AMD EPYC 9755).", "HSE06-D3(BJ) single point of a molecule in our DFT code, with a search for lower electronic states, 2 runs (2 to 8 atoms): 11 to 14 s each on 8 vCPUs (AMD EPYC, AMD EPYC 9755).", "ωB97M-V single point of a molecule in our DFT code, with a search for lower electronic states, 2 runs (2 to 8 atoms): 40 to 41 s each on 8 vCPUs (AMD EPYC, AMD EPYC 9755).", "rev-vdW-DF2 single point in our DFT code, with a search for lower electronic states (84 atoms): 66 s on 16 vCPUs (AMD EPYC).", "RPBE single point in our DFT code, with a search for lower electronic states (84 atoms): 137 s on 16 vCPUs (Intel Xeon).", "HSE06-D3(BJ) single point in our DFT code, with a search for lower electronic states (84 atoms): 19 s on one H200.", "ωB97M-V single point in our DFT code, with a search for lower electronic states (84 atoms): 58 s on one H200.", "r²SCAN+rVV10 single point in our DFT code, with a search for lower electronic states (84 atoms): 283 s on 32 vCPUs (AMD EPYC 9755).", "rev-vdW-DF2 single points on 4 structures in our DFT code, with a search for lower electronic states (92 atoms): 677 s on 16 vCPUs (AMD EPYC 9755).", "RPBE single points on 4 structures in our DFT code, with a search for lower electronic states (92 atoms): 677 s on 16 vCPUs (AMD EPYC 9755).", "HSE06-D3(BJ) single points on 4 structures in our DFT code, with a search for lower electronic states (92 atoms): 110 s on one H100.", "ωB97M-V single points on 4 structures in our DFT code, with a search for lower electronic states (92 atoms): 271 s on one H100.", "r²SCAN+rVV10 single points on 4 structures in our DFT code, with a search for lower electronic states (92 atoms): 1,182 s on 32 vCPUs (AMD EPYC 9755).", "r²SCAN+rVV10 force constants by finite differences in our DFT code, 5 runs (84 to 92 atoms): 658 to 2,735 s each on 16 vCPUs (AMD EPYC, AMD EPYC 9755).", "r²SCAN+rVV10 force constants by finite differences in our DFT code, 2 runs (2 to 8 atoms): 35 to 98 s each on 8 vCPUs (AMD EPYC, AMD EPYC 9755).", "single points of a molecule or a capped cluster in HSE06-D3(BJ), ωB97M-V, r²SCAN+rVV10, in a triple-zeta basis, in our DFT code, 7 runs (2 to 22 atoms): 4 to 29 s each on 8 vCPUs (AMD EPYC, AMD EPYC 9755, Intel Xeon).", "CCSD(T) of a molecule or a capped cluster in a triple-zeta basis, with MP2 in a quadruple-zeta one, in our DFT code, 5 runs (14 to 22 atoms): 47 to 730 s each on 16 vCPUs (AMD EPYC, Intel Xeon).", "CCSD(T) of a molecule or a capped cluster in a triple-zeta basis, with MP2 in a quadruple-zeta one, in our DFT code, 2 runs (2 to 8 atoms): 3 to 9 s each on 8 vCPUs (AMD EPYC, Intel Xeon)."]}